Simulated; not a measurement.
{"formula": "Ru5Al6", "space_group": "Immm", "property": "Mössbauer parameters", "of": {"nucleus": "99Ru"}, "method": {"name": "r²SCAN", "program": "dft", "known_error": "In our tests its isomer shifts missed 11 measured ones by 0.06 mm/s on average, of a range of 1.9."}, "notes": ["The parameters are for atoms at rest. Velocities are for the γ ray of 89.4 keV. The coupling is eQVzz, for the excited level's tabulated quadrupole moment Q of +231 mb (Stone, IAEA, INDC(NDS)-0833, 2021). A site's number counts its element's sites in the structure's order.", "The isomer shift is against Ru metal, from the density at the nucleus by a straight line that is fitted to the measured shifts of 11 sites. Four of those are complex ions, which we calculated in salts of our own choice. We haven't compared this nucleus's calculated couplings with measured ones."], "values": {"sites": {"Ru1": {"isomer_shift_mm_per_s": -0.31, "quadrupole_coupling_mm_per_s": 0.65, "Vzz_1e21_V_per_m2": 8.44, "asymmetry": 0.15, "Vzz_axis": "along b"}, "Ru2": {"isomer_shift_mm_per_s": -0.39, "quadrupole_coupling_mm_per_s": -0.44, "Vzz_1e21_V_per_m2": -5.72, "asymmetry": 0.13, "Vzz_axis": "along b"}, "Ru3": {"isomer_shift_mm_per_s": -0.43, "quadrupole_coupling_mm_per_s": 0.09, "Vzz_1e21_V_per_m2": 1.2, "asymmetry": 0.62, "Vzz_axis": "along a"}}, "mean_isomer_shift_mm_per_s": -0.39}, "structure": {"cell": {"a": 4.177, "b": 6.014, "c": 12.475}, "sites": [["Ru", "2a", 0, 0, 0], ["Ru", "4i", 0, 0, 0.3388], ["Ru", "4j", 0.5, 0, 0.1669], ["Al", "4h", 0, 0.2546, 0.5], ["Al", "8l", 0, 0.2482, 0.1668]], "relaxed_in": "r²SCAN", "starting_structure": "a calculated one from the Alexandria database"}, "ground_state": {"method": "r²SCAN", "program": "dft", "energy_above_hull_meV_per_atom": 108, "magnetic_order": "none"}, "notes_on_the_results": {"notes": ["At Ru2, a coarser mesh of k-points changes the quadrupole coupling by 0.02 mm/s.", "At Ru3, a coarser mesh of k-points changes the quadrupole coupling by 0.02 mm/s.", "By Löwdin's projections, Ru1's d orbitals hold 7.71 electrons, and dxy + dx²−y² − (dxz + dyz)/2 − dz² is −0.28, with z along the axis of Vzz; Ru2's d orbitals hold 7.70 electrons, and dxy + dx²−y² − (dxz + dyz)/2 − dz² is +0.06, with z along the axis of Vzz; Ru3's d orbitals hold 7.61 electrons, and dxy + dx²−y² − (dxz + dyz)/2 − dz² is +0.01, with z along the axis of Vzz. These counts move charge from anions to cations, so they compare only between sites with like neighbours, and to about 0.03 electron. A positive imbalance makes Vzz more positive, but uneven p orbitals, which aren't counted, often outweigh it."]}, "run_times": {"this_property": ["r²SCAN single point with electric field gradients (11 atoms, 1,125 k-points): 10 s on 16 vCPUs (AMD EPYC).", "r²SCAN single point with electric field gradients (11 atoms, 540 k-points): 15 s on 4 vCPUs (Intel Xeon).", "r²SCAN single point (11 atoms, 512 k-points): 24 s on 4 vCPUs (Intel Xeon).", "Together these used 5.3 vCPU-minutes."]}}